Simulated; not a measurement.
{"formula": "La2BiCuS5", "space_group": "Pnma", "property": "orbital make-up of the electronic states", "method": {"name": "r²SCAN, with Löwdin's projections of the states", "program": "our DFT code", "known_error": "In our tests on 61 crystals, our DFT code and VASP agreed within 0.05 eV on a centre and 1 point on a share nine times in ten, but another choice of orbitals often changes a share by 10 to 60% of itself, and typically moves a centre by 0.1 eV, or by 0.3 for an early metal's d and 0.7 for a metal's p."}, "notes": ["Our DFT code projects the states on free atoms' orbitals, made orthogonal by Löwdin's method, and our own script averages over energy, so counts and shares are approximate.", "A shell's centre is the mean energy of the middle 80% of its filled states, over all its element's atoms, and its marks are the means around their 10% and 90% points. Its count includes its share of the bonds, so a formally empty shell has one too.", "Energies are from the valence-band top, and states are counted down to −12 eV, or −17 for La 5d, Bi 6s, Bi 6p and S 3p. A shell may have gaps between its marks, so its centre is a mean and needn't be a level. Weight in a distant band can pull a mark far out, and the centre too.", "The shares of the highest filled and the lowest empty state are means over any states that are degenerate with them. Those within 0.3 eV can differ, since a flatter band nearby can outweigh that state.", "The rest of the states lies in shells that aren't named, such as most elements' outer s, or in no orbital, as between the atoms. Most metals' empty p shells aren't projected on, so their neighbours' counts and shares take in part of that weight.", "The d shell of La is wide enough to take in part of the neighbours' states, so its weight in the filled states can be too high.", "The f shell of La is empty in the free atom, so its count is mixed in from other states, and its weight in the filled states depends much on the projection.", "r²SCAN puts the empty f levels of La too low, so their share of the lowest empty states can be too high.", "These states are calculated without spin–orbit coupling, which would split Bi 6p.", "The remaining notes are on the crystal's structure and ground state.", "r²SCAN puts Cu's and Ag's filled d levels too high, so such a compound's gap is typically 0.6 to 1.1 eV too narrow, and can close."], "values": {"filled_shells": {"La 5d": {"electrons_per_atom": 1.7, "centre_eV": null, "lower_mark_eV": null, "upper_mark_eV": -1.3}, "La 4f": {"electrons_per_atom": 0.2, "centre_eV": -2.05, "lower_mark_eV": -3.8, "upper_mark_eV": -0.6}, "Bi 6s": {"electrons_per_atom": 1.9, "centre_eV": -10.24, "lower_mark_eV": -13.9, "upper_mark_eV": -2.5}, "Bi 6p": {"electrons_per_atom": 2.1, "centre_eV": null, "lower_mark_eV": null, "upper_mark_eV": -2.2}, "Cu 3d": {"electrons_per_atom": 9.7, "centre_eV": -1.87, "lower_mark_eV": -3.7, "upper_mark_eV": -0.7}, "S 3p": {"electrons_per_atom": 4.7, "centre_eV": -2.93, "lower_mark_eV": -4.8, "upper_mark_eV": -1.1}}, "shares_within_0.3_eV_of_the_valence_band_top_percent": {"S 3p": 48, "Cu 3d": 38, "Bi 6s": 4, "La 5d": 3, "La 4f": 2, "Bi 6p": 2, "the rest": 3}, "shares_within_0.3_eV_of_the_conduction_band_bottom_percent": {"La 5d": 60, "La 4f": 14, "S 3p": 11, "Bi 6p": 5, "Cu 3d": 2, "the rest": 8}, "shares_of_the_highest_filled_state_percent": {"S 3p": 55, "Cu 3d": 27, "Bi 6s": 7, "La 5d": 5, "La 4f": 3, "Bi 6p": 2, "the rest": 2}, "shares_of_the_lowest_empty_state_percent": {"La 5d": 59, "S 3p": 17, "La 4f": 8, "Cu 3d": 4, "Bi 6p": 2, "the rest": 11}}, "structure": {"cell": {"a": 12.06, "b": 3.998, "c": 17.075}, "sites": [["La", "4c", 0.0352, 0.25, 0.1733], ["La", "4c", 0.3741, 0.25, 0.0971], ["Bi", "4c", 0.2996, 0.25, 0.8629], ["Cu", "4c", 0.4099, 0.25, 0.4972], ["S", "4c", 0.0102, 0.25, 0.7017], ["S", "4c", 0.0854, 0.25, 0.9262], ["S", "4c", 0.106, 0.25, 0.4687], ["S", "4c", 0.2624, 0.25, 0.2655], ["S", "4c", 0.3087, 0.25, 0.6095]], "relaxed_in": "r²SCAN", "starting_structure": "a calculated one from the Materials Project"}, "ground_state": {"method": "r²SCAN", "program": "our DFT code", "energy_above_hull_meV_per_atom": 0, "magnetic_order": "none"}, "notes_on_the_results": {"notes": ["Part of La 5d lies far down, among the s bands, which pull its lower mark down to −12.4 eV, and can pull its centre too, which comes out at −4.05 eV, so neither is given as a value.", "Part of Bi 6p lies far down, among the s bands, which pull its lower mark down to −12.4 eV, and can pull its centre too, which comes out at −4.87 eV, so neither is given as a value."]}, "run_times": {"this_property": ["Our DFT code, r²SCAN single point with density of states (36 atoms, 63 k-points, 280-point k-mesh for the density of states): 2.1 min on 16 vCPUs (AMD EPYC)."]}}